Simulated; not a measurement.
{"material": "amorphous Ti₀.₈Sc₀.₂O₁.₉ on GaN", "family": "amorphous insulators on GaN and silicon carbide", "design": {"channel": "GaN", "host": "Ti", "guest": "Sc", "share": 0.2, "nitrogen": 0}, "what": "one periodic stack of amorphous Ti₀.₈Sc₀.₂O₁.₉ and GaN(0001), with two interfaces", "formula": "Ga120Sc8Ti32H18N120O85", "method": "Quenched from the melt with the learned potential PET-MAD, and partly relaxed in r²SCAN with the channel's inner planes held. The barriers use this stack's line-up, HSE06 edges for the channel, and dielectric-dependent PBE0 edges for the vibrating glass. The channel is two mirrored halves, whose backs are capped with hydrogen and face each other across a gap.", "check_against_measurements": {"summary": "Barriers for holes were compared with 18 photoemission values from three groups, mostly of simple oxides on GaN. A change of insulator within one group's values was 0.63 eV off, against 1.03 eV for predicting no change, but among the metal oxides alone it was hardly better than predicting no change. Barriers for electrons failed the same check (1.6 eV off, no better than no change), and oxynitrides, the interface's own dipole and the other properties are unchecked.", "properties": {"barrier for holes": {"bar": "missed, with an error in a change of 0.63 eV, where 0.5 was allowed and predicting no change gives 1.03", "least_change_taken_as_resolved": "0.65 eV"}}, "failed": {"barrier for electrons": "an error in a change of 1.63 eV, against a bar of 0.50 and 1.60 for predicting no change"}}, "known_limit": "Against 12 measured cases on GaN and SiC, ten of this method's conduction edges were within about 0.8 eV, as often high as low. MgO's was about 3 eV too low, and that of an oxide of Al and Ti 1.5 eV too high. So a change in the barrier for electrons between insulators was no better than predicting none.", "caveats": ["By our own rule, a cell is partly crystallised if its cations' strongest Bragg peak is over half a perfect crystal's. Glassy ones have 0.15 to 0.4 of it, and some lie between.", "The hybrid's gaps of these glasses can miss those of real films by about 2 eV either way. Silica's is 9.9 eV against a measured 8.9 (Afanas'ev and Stesmans, 2000), and MgO's barriers on GaN are 2.3 eV for holes and 0.1 for electrons, against a measured 1.2 and 2.8 (Supardan and colleagues, 2019)."], "against_photoemission": "This very pair wasn't compared. In the check's TiO₂ on GaN, the insulator's conduction edge over the channel's valence edge is 0.53 eV above one group's measured value, and the barrier for holes is 0.34 eV above one group's measured value. This design may miss by another amount.", "quench_ps": 14.1, "partly_crystallised": false, "strongest_bragg_peak_of_the_cations": 0.239, "barriers_ev": {"electrons": 0.572, "holes": 1.046}, "r2scan_gap_at_one_k_point_ev": 2.245, "largest_force_left_ev_angstrom": 0.079, "structure_from_learned_potential": {"lattice_angstrom": [[9.567, 5.524, 0.0], [-9.567, 5.524, 0.0], [0.0, 0.0, 46.509]], "sites_fractional": [["Ga", 0.9987, 0.5061, 0.6049], ["Ga", 0.1631, 0.837, 0.6024], ["Ga", 0.9991, 0.0046, 0.6011], ["Ga", 0.1681, 0.3415, 0.605], ["Ga", 0.3306, 0.6704, 0.604], ["Ga", 0.3282, 0.1698, 0.6022], ["Ga", 0.4984, 0.5071, 0.6039], ["Ga", 0.664, 0.8355, 0.6032], ["Ga", 0.4953, 0.0057, 0.6033], ["Ga", 0.6653, 0.3393, 0.6022], ["Ga", 0.8306, 0.6701, 0.6029], ["Ga", 0.8267, 0.1676, 0.6031], ["N", 0.164, 0.6701, 0.5895], ["N", 0.3289, 0.002, 0.5884], ["N", 0.1629, 0.1737, 0.5891], ["N", 0.3331, 0.5057, 0.5891], ["N", 0.4986, 0.8388, 0.5905], ["N", 0.4971, 0.3388, 0.5901], ["N", 0.6649, 0.6703, 0.5891], ["N", 0.83, 0.0029, 0.5889], ["N", 0.6632, 0.1706, 0.5891], ["N", 0.8333, 0.505, 0.589], ["N", 0.9971, 0.8362, 0.5889], ["N", 0.9968, 0.3364, 0.5915], ["Ga", 0.1663, 0.6668, 0.5477], ["Ga", 0.3328, 0.9999, 0.5471], ["Ga", 0.1663, 0.1682, 0.5474], ["Ga", 0.3334, 0.5007, 0.5477], ["Ga", 0.4996, 0.8338, 0.548], ["Ga", 0.4997, 0.3344, 0.5477], ["Ga", 0.6664, 0.6669, 0.5475], ["Ga", 0.8325, 0.0001, 0.5473], ["Ga", 0.6662, 0.1669, 0.5474], ["Ga", 0.8341, 0.5009, 0.5475], ["Ga", 0.9997, 0.8332, 0.5471], ["Ga", 0.0, 0.334, 0.5485], ["N", 0.0, 0.5, 0.5337], ["N", 0.1667, 0.8333, 0.5337], ["N", 0.0, 0.0, 0.5337], ["N", 0.1667, 0.3333, 0.5337], ["N", 0.3333, 0.6667, 0.5337], ["N", 0.3333, 0.1667, 0.5337], ["N", 0.5, 0.5, 0.5337], ["N", 0.6667, 0.8333, 0.5337], ["N", 0.5, 0.0, 0.5337], ["N", 0.6667, 0.3333, 0.5337], ["N", 0.8333, 0.6667, 0.5337], ["N", 0.8333, 0.1667, 0.5337], ["Ga", 0.0, 0.5, 0.4916], ["Ga", 0.1667, 0.8333, 0.4916], ["Ga", 0.0, 0.0, 0.4916], ["Ga", 0.1667, 0.3333, 0.4916], ["Ga", 0.3333, 0.6667, 0.4916], ["Ga", 0.3333, 0.1667, 0.4916], ["Ga", 0.5, 0.5, 0.4916], ["Ga", 0.6667, 0.8333, 0.4916], ["Ga", 0.5, 0.0, 0.4916], ["Ga", 0.6667, 0.3333, 0.4916], ["Ga", 0.8333, 0.6667, 0.4916], ["Ga", 0.8333, 0.1667, 0.4916], ["N", 0.1667, 0.6667, 0.4778], ["N", 0.3333, 1.0, 0.4778], ["N", 0.1667, 0.1667, 0.4778], ["N", 0.3333, 0.5, 0.4778], ["N", 0.5, 0.8333, 0.4778], ["N", 0.5, 0.3333, 0.4778], ["N", 0.6667, 0.6667, 0.4778], ["N", 0.8333, 1.0, 0.4778], ["N", 0.6667, 0.1667, 0.4778], ["N", 0.8333, 0.5, 0.4778], ["N", 0.0, 0.8333, 0.4778], ["N", 1.0, 0.3333, 0.4778], ["Ga", 0.1667, 0.6667, 0.4357], ["Ga", 0.3333, 1.0, 0.4357], ["Ga", 0.1667, 0.1667, 0.4357], ["Ga", 0.3333, 0.5, 0.4357], ["Ga", 0.5, 0.8333, 0.4357], ["Ga", 0.5, 0.3333, 0.4357], ["Ga", 0.6667, 0.6667, 0.4357], ["Ga", 0.8333, 1.0, 0.4357], ["Ga", 0.6667, 0.1667, 0.4357], ["Ga", 0.8333, 0.5, 0.4357], ["Ga", 0.0, 0.8333, 0.4357], ["Ga", 1.0, 0.3333, 0.4357], ["N", 0.0, 0.5, 0.422], ["N", 0.1667, 0.8333, 0.422], ["N", 0.0, 0.0, 0.422], ["N", 0.1667, 0.3333, 0.422], ["N", 0.3333, 0.6667, 0.422], ["N", 0.3333, 0.1667, 0.422], ["N", 0.5, 0.5, 0.422], ["N", 0.6667, 0.8333, 0.422], ["N", 0.5, 0.0, 0.422], ["N", 0.6667, 0.3333, 0.422], ["N", 0.8333, 0.6667, 0.422], ["N", 0.8333, 0.1667, 0.422], ["Ga", 0.0, 0.5, 0.3799], ["Ga", 0.1667, 0.8333, 0.3799], ["Ga", 0.0, 0.0, 0.3799], ["Ga", 0.1667, 0.3333, 0.3799], ["Ga", 0.3333, 0.6667, 0.3799], ["Ga", 0.3333, 0.1667, 0.3799], ["Ga", 0.5, 0.5, 0.3799], ["Ga", 0.6667, 0.8333, 0.3799], ["Ga", 0.5, 0.0, 0.3799], ["Ga", 0.6667, 0.3333, 0.3799], ["Ga", 0.8333, 0.6667, 0.3799], ["Ga", 0.8333, 0.1667, 0.3799], ["N", 0.1667, 0.6667, 0.3661], ["N", 0.3333, 1.0, 0.3661], ["N", 0.1667, 0.1667, 0.3661], ["N", 0.3333, 0.5, 0.3661], ["N", 0.5, 0.8333, 0.3661], ["N", 0.5, 0.3333, 0.3661], ["N", 0.6667, 0.6667, 0.3661], ["N", 0.8333, 1.0, 0.3661], ["N", 0.6667, 0.1667, 0.3661], ["N", 0.8333, 0.5, 0.3661], ["N", 0.0, 0.8333, 0.3661], ["N", 1.0, 0.3333, 0.3661], ["H", 0.3333, 1.0, 0.3442], ["H", 0.1667, 0.1667, 0.3442], ["H", 0.3333, 0.5, 0.3442], ["H", 0.5, 0.8333, 0.3442], ["H", 0.6667, 0.6667, 0.3442], ["H", 0.6667, 0.1667, 0.3442], ["H", 0.8333, 0.5, 0.3442], ["H", 0.0, 0.8333, 0.3442], ["H", 1.0, 0.3333, 0.3442], ["Ga", 0.0018, 0.4989, 0.9993], ["Ga", 0.1677, 0.8282, 0.0008], ["Ga", 0.0053, 0.9999, 0.9999], ["Ga", 0.168, 0.3325, 0.0001], ["Ga", 0.3325, 0.6639, 0.9992], ["Ga", 0.3368, 0.1692, 0.0004], ["Ga", 0.501, 0.5016, 0.0009], ["Ga", 0.6692, 0.8335, 0.9995], ["Ga", 0.507, 0.0018, 0.9988], ["Ga", 0.6688, 0.3345, 0.0007], ["Ga", 0.8308, 0.6652, 0.0009], ["Ga", 0.8391, 0.1673, 0.0019], ["N", 0.1678, 0.6629, 0.0145], ["N", 0.3372, 0.9996, 0.0121], ["N", 0.1693, 0.1673, 0.0143], ["N", 0.3337, 0.4992, 0.0138], ["N", 0.5002, 0.8317, 0.0128], ["N", 0.5021, 0.3356, 0.0147], ["N", 0.6664, 0.6676, 0.0145], ["N", 0.8368, 0.9978, 0.014], ["N", 0.6708, 0.1683, 0.014], ["N", 0.8367, 0.5013, 0.0134], ["N", 0.0008, 0.8306, 0.014], ["N", 0.0032, 0.335, 0.0143], ["Ga", 0.1669, 0.6657, 0.0559], ["Ga", 0.3342, 0.0, 0.0552], ["Ga", 0.1669, 0.1669, 0.0558], ["Ga", 0.3333, 0.5, 0.0557], ["Ga", 0.4998, 0.8328, 0.0551], ["Ga", 0.5002, 0.3339, 0.0561], ["Ga", 0.6666, 0.667, 0.0561], ["Ga", 0.8339, 0.9992, 0.0558], ["Ga", 0.667, 0.1668, 0.0559], ["Ga", 0.8343, 0.5003, 0.0556], ["Ga", 0.0001, 0.8331, 0.0558], ["Ga", 0.0009, 0.3341, 0.056], ["N", 0.0, 0.5, 0.0696], ["N", 0.1667, 0.8333, 0.0696], ["N", 0.0, 0.0, 0.0696], ["N", 0.1667, 0.3333, 0.0696], ["N", 0.3333, 0.6667, 0.0696], ["N", 0.3333, 0.1667, 0.0696], ["N", 0.5, 0.5, 0.0696], ["N", 0.6667, 0.8333, 0.0696], ["N", 0.5, 0.0, 0.0696], ["N", 0.6667, 0.3333, 0.0696], ["N", 0.8333, 0.6667, 0.0696], ["N", 0.8333, 0.1667, 0.0696], ["Ga", 0.0, 0.5, 0.1117], ["Ga", 0.1667, 0.8333, 0.1117], ["Ga", 0.0, 0.0, 0.1117], ["Ga", 0.1667, 0.3333, 0.1117], ["Ga", 0.3333, 0.6667, 0.1117], ["Ga", 0.3333, 0.1667, 0.1117], ["Ga", 0.5, 0.5, 0.1117], ["Ga", 0.6667, 0.8333, 0.1117], ["Ga", 0.5, 0.0, 0.1117], ["Ga", 0.6667, 0.3333, 0.1117], ["Ga", 0.8333, 0.6667, 0.1117], ["Ga", 0.8333, 0.1667, 0.1117], ["N", 0.1667, 0.6667, 0.1254], ["N", 0.3333, 1.0, 0.1254], ["N", 0.1667, 0.1667, 0.1254], ["N", 0.3333, 0.5, 0.1254], ["N", 0.5, 0.8333, 0.1254], ["N", 0.5, 0.3333, 0.1254], ["N", 0.6667, 0.6667, 0.1254], ["N", 0.8333, 1.0, 0.1254], ["N", 0.6667, 0.1667, 0.1254], ["N", 0.8333, 0.5, 0.1254], ["N", 0.0, 0.8333, 0.1254], ["N", 1.0, 0.3333, 0.1254], ["Ga", 0.1667, 0.6667, 0.1675], ["Ga", 0.3333, 1.0, 0.1675], ["Ga", 0.1667, 0.1667, 0.1675], ["Ga", 0.3333, 0.5, 0.1675], ["Ga", 0.5, 0.8333, 0.1675], ["Ga", 0.5, 0.3333, 0.1675], ["Ga", 0.6667, 0.6667, 0.1675], ["Ga", 0.8333, 1.0, 0.1675], ["Ga", 0.6667, 0.1667, 0.1675], ["Ga", 0.8333, 0.5, 0.1675], ["Ga", 0.0, 0.8333, 0.1675], ["Ga", 1.0, 0.3333, 0.1675], ["N", 0.0, 0.5, 0.1813], ["N", 0.1667, 0.8333, 0.1813], ["N", 0.0, 0.0, 0.1813], ["N", 0.1667, 0.3333, 0.1813], ["N", 0.3333, 0.6667, 0.1813], ["N", 0.3333, 0.1667, 0.1813], ["N", 0.5, 0.5, 0.1813], ["N", 0.6667, 0.8333, 0.1813], ["N", 0.5, 0.0, 0.1813], ["N", 0.6667, 0.3333, 0.1813], ["N", 0.8333, 0.6667, 0.1813], ["N", 0.8333, 0.1667, 0.1813], ["Ga", 0.0, 0.5, 0.2234], ["Ga", 0.1667, 0.8333, 0.2234], ["Ga", 0.0, 0.0, 0.2234], ["Ga", 0.1667, 0.3333, 0.2234], ["Ga", 0.3333, 0.6667, 0.2234], ["Ga", 0.3333, 0.1667, 0.2234], ["Ga", 0.5, 0.5, 0.2234], ["Ga", 0.6667, 0.8333, 0.2234], ["Ga", 0.5, 0.0, 0.2234], ["Ga", 0.6667, 0.3333, 0.2234], ["Ga", 0.8333, 0.6667, 0.2234], ["Ga", 0.8333, 0.1667, 0.2234], ["N", 0.1667, 0.6667, 0.2371], ["N", 0.3333, 1.0, 0.2371], ["N", 0.1667, 0.1667, 0.2371], ["N", 0.3333, 0.5, 0.2371], ["N", 0.5, 0.8333, 0.2371], ["N", 0.5, 0.3333, 0.2371], ["N", 0.6667, 0.6667, 0.2371], ["N", 0.8333, 1.0, 0.2371], ["N", 0.6667, 0.1667, 0.2371], ["N", 0.8333, 0.5, 0.2371], ["N", 0.0, 0.8333, 0.2371], ["N", 1.0, 0.3333, 0.2371], ["H", 0.3333, 1.0, 0.2591], ["H", 0.1667, 0.1667, 0.2591], ["H", 0.3333, 0.5, 0.2591], ["H", 0.5, 0.8333, 0.2591], ["H", 0.6667, 0.6667, 0.2591], ["H", 0.6667, 0.1667, 0.2591], ["H", 0.8333, 0.5, 0.2591], ["H", 0.0, 0.8333, 0.2591], ["H", 1.0, 0.3333, 0.2591], ["Ti", 0.833, 0.4987, 0.6649], ["O", 0.063, 0.6135, 0.8059], ["O", 0.1345, 0.9673, 0.9104], ["O", 0.0077, 0.8386, 0.7407], ["Ti", 0.3256, 0.0283, 0.6627], ["O", 0.2649, 0.6017, 0.6956], ["O", 0.8015, 0.3631, 0.6884], ["O", 0.8652, 0.1588, 0.9626], ["O", 0.6472, 0.9222, 0.9067], ["O", 0.398, 0.6766, 0.8542], ["O", 0.4744, 0.6505, 0.9134], ["Sc", 0.1889, 0.6976, 0.6689], ["O", 0.3221, 0.011, 0.8692], ["O", 0.1656, 0.3255, 0.9599], ["Ti", 0.5175, 0.3372, 0.9406], ["O", 0.6148, 0.3567, 0.7914], ["Sc", 0.0816, 0.0413, 0.7256], ["O", 0.202, 0.3811, 0.6433], ["Ti", 0.412, 0.929, 0.7864], ["O", 0.6531, 0.3439, 0.962], ["O", 0.1544, 0.8455, 0.6429], ["O", 0.3727, 0.5904, 0.7462], ["O", 0.732, 0.7676, 0.8584], ["Sc", 0.8786, 0.6326, 0.7292], ["O", 0.3557, 0.3929, 0.6905], ["Ti", 0.6682, 0.6683, 0.9367], ["O", 0.2042, 0.4872, 0.8248], ["O", 0.3808, 0.7631, 0.8013], ["O", 0.0082, 0.8278, 0.8633], ["O", 0.355, 0.1997, 0.9611], ["Ti", 0.9843, 0.6831, 0.8341], ["O", 0.1241, 0.9857, 0.6862], ["Ti", 0.7392, 0.8264, 0.7579], ["O", 0.3549, 0.4075, 0.7934], ["Ti", 0.7293, 0.3461, 0.8283], ["Ti", 0.4946, 0.0975, 0.8538], ["O", 0.0069, 0.4853, 0.959], ["O", 0.3579, 0.8439, 0.7416], ["O", 0.5734, 0.2556, 0.7326], ["Ti", 0.6996, 0.0148, 0.9421], ["O", 0.8248, 0.6694, 0.6429], ["O", 0.5082, 0.5473, 0.6435], ["O", 0.3635, 0.3953, 0.8574], ["Ti", 0.0035, 0.2925, 0.9343], ["O", 0.2299, 0.8909, 0.7854], ["O", 0.3163, 0.6688, 0.6429], ["Ti", 0.4601, 0.7868, 0.8883], ["O", 0.1609, 0.7313, 0.8532], ["O", 0.6167, 0.8556, 0.7374], ["O", 0.7902, 0.127, 0.6427], ["Ti", 0.9938, 0.4894, 0.7734], ["O", 0.61, 0.0469, 0.703], ["Sc", 0.0013, 0.818, 0.9397], ["O", 0.3045, 0.6369, 0.9596], ["O", 0.8044, 0.185, 0.9127], ["Ti", 0.886, 0.8832, 0.8788], ["O", 0.8771, 0.04, 0.8689], ["Ti", 0.448, 0.0464, 0.7226], ["Ti", 0.8348, 0.9967, 0.6598], ["Ti", 0.4119, 0.7162, 0.7208], ["O", 0.8273, 0.4556, 0.7507], ["O", 0.8811, 0.9867, 0.744], ["O", 0.6902, 0.5404, 0.6921], ["O", 0.5064, 0.2439, 0.9085], ["Ti", 0.1439, 0.6344, 0.9384], ["O", 0.879, 0.091, 0.6941], ["Ti", 0.1764, 0.8401, 0.7489], ["O", 0.4818, 0.0379, 0.642], ["O", 0.5431, 0.0655, 0.7619], ["O", 0.9968, 0.5346, 0.6444], ["O", 0.6323, 0.5201, 0.914], ["Ti", 0.7346, 0.7468, 0.8198], ["O", 0.1722, 0.2309, 0.7425], ["Ti", 0.6921, 0.2696, 0.7612], ["O", 0.0431, 0.1869, 0.9147], ["Ti", 0.3286, 0.5017, 0.9331], ["O", 0.5286, 0.6839, 0.6918], ["O", 0.833, 0.3409, 0.7974], ["O", 0.9759, 0.9887, 0.641], ["O", 0.9799, 0.6793, 0.6882], ["O", 0.1598, 0.4793, 0.9177], ["O", 0.5612, 0.0154, 0.9604], ["Sc", 0.5045, 0.3642, 0.7061], ["O", 0.3155, 0.8864, 0.6898], ["Sc", 0.5029, 0.3821, 0.8822], ["O", 0.8088, 0.677, 0.9611], ["O", 0.8386, 0.5159, 0.8446], ["Sc", 0.6571, 0.1822, 0.6677], ["O", 0.5544, 0.2927, 0.8487], ["O", 0.5737, 0.5821, 0.8148], ["O", 0.0549, 0.6961, 0.9126], ["Ti", 0.5515, 0.4703, 0.7786], ["O", 0.3, 0.145, 0.6404], ["O", 0.3476, 0.3558, 0.9176], ["Ti", 0.2442, 0.6631, 0.8275], ["O", 0.1433, 0.7798, 0.9624], ["O", 0.8326, 0.833, 0.6844], ["Sc", 0.1867, 0.152, 0.9341], ["Ti", 0.9913, 0.8371, 0.6674], ["O", 0.0669, 0.6444, 0.7467], ["O", 0.7224, 0.866, 0.7953], ["Ti", 0.6553, 0.6729, 0.6697], ["Ti", 0.7601, 0.0544, 0.7247], ["O", 0.6803, 0.8369, 0.6435], ["O", 0.689, 0.3538, 0.6415], ["O", 0.7089, 0.642, 0.7588], ["O", 0.3146, 0.793, 0.9031], ["O", 0.6808, 0.8443, 0.9593], ["Ti", 0.3333, 0.5066, 0.6669], ["O", 0.8061, 0.2034, 0.7461], ["O", 0.831, 0.8073, 0.9142], ["O", 0.4567, 0.4074, 0.7459], ["O", 0.4732, 0.0481, 0.817], ["O", 0.7264, 0.2079, 0.8524], ["Ti", 0.1799, 0.8556, 0.8866], ["Ti", 0.7453, 0.0849, 0.8794], ["O", 0.8935, 0.7459, 0.8108], ["O", 0.5052, 0.5208, 0.9605], ["O", 0.0482, 0.9973, 0.9618], ["O", 0.2765, 0.0304, 0.7341], ["Ti", 0.3779, 0.5053, 0.8306], ["Ti", 0.2607, 0.3961, 0.7586], ["O", 0.4591, 0.1656, 0.6876], ["O", 0.1074, 0.4236, 0.7665], ["O", 0.5456, 0.9667, 0.8675]]}, "structure_after_r2scan": {"lattice_angstrom": [[9.567, 5.524, 0.0], [-9.567, 5.524, 0.0], [0.0, 0.0, 46.509]], "sites_fractional": [["Ga", 0.999, 0.504, 0.6046], ["Ga", 0.1638, 0.8347, 0.6025], ["Ga", 0.9996, 0.0021, 0.6011], ["Ga", 0.1688, 0.3394, 0.6048], ["Ga", 0.3311, 0.6681, 0.604], ["Ga", 0.3286, 0.1674, 0.6025], ["Ga", 0.4987, 0.5051, 0.6037], ["Ga", 0.6642, 0.833, 0.6031], ["Ga", 0.4961, 0.0037, 0.6031], ["Ga", 0.6659, 0.3367, 0.6023], ["Ga", 0.8306, 0.6674, 0.6029], ["Ga", 0.8274, 0.1649, 0.6032], ["N", 0.1647, 0.6682, 0.5896], ["N", 0.3296, 0.0003, 0.5886], ["N", 0.1637, 0.1715, 0.5893], ["N", 0.3335, 0.5038, 0.5891], ["N", 0.499, 0.8368, 0.5905], ["N", 0.4976, 0.3365, 0.5904], ["N", 0.6654, 0.6683, 0.5891], ["N", 0.8307, 0.0005, 0.589], ["N", 0.664, 0.1686, 0.5892], ["N", 0.8334, 0.5027, 0.5891], ["N", 0.9977, 0.834, 0.589], ["N", 0.9974, 0.3345, 0.5915], ["Ga", 0.1664, 0.6666, 0.5478], ["Ga", 0.3329, 0.9997, 0.5472], ["Ga", 0.1665, 0.1681, 0.5475], ["Ga", 0.3334, 0.5005, 0.5477], ["Ga", 0.4996, 0.8336, 0.548], ["Ga", 0.4997, 0.3342, 0.5478], ["Ga", 0.6665, 0.6667, 0.5474], ["Ga", 0.8326, 0.9999, 0.5473], ["Ga", 0.6663, 0.1667, 0.5474], ["Ga", 0.834, 0.5006, 0.5475], ["Ga", 0.9997, 0.833, 0.5472], ["Ga", 0.0001, 0.3338, 0.5485], ["N", 0.0, 0.5, 0.5337], ["N", 0.1667, 0.8333, 0.5337], ["N", 0.0, 0.0, 0.5337], ["N", 0.1667, 0.3333, 0.5337], ["N", 0.3333, 0.6667, 0.5337], ["N", 0.3333, 0.1667, 0.5337], ["N", 0.5, 0.5, 0.5337], ["N", 0.6667, 0.8333, 0.5337], ["N", 0.5, 0.0, 0.5337], ["N", 0.6667, 0.3333, 0.5337], ["N", 0.8333, 0.6667, 0.5337], ["N", 0.8333, 0.1667, 0.5337], ["Ga", 0.0, 0.5, 0.4916], ["Ga", 0.1667, 0.8333, 0.4916], ["Ga", 0.0, 0.0, 0.4916], ["Ga", 0.1667, 0.3333, 0.4916], ["Ga", 0.3333, 0.6667, 0.4916], ["Ga", 0.3333, 0.1667, 0.4916], ["Ga", 0.5, 0.5, 0.4916], ["Ga", 0.6667, 0.8333, 0.4916], ["Ga", 0.5, 0.0, 0.4916], ["Ga", 0.6667, 0.3333, 0.4916], ["Ga", 0.8333, 0.6667, 0.4916], ["Ga", 0.8333, 0.1667, 0.4916], ["N", 0.1667, 0.6667, 0.4778], ["N", 0.3333, 1.0, 0.4778], ["N", 0.1667, 0.1667, 0.4778], ["N", 0.3333, 0.5, 0.4778], ["N", 0.5, 0.8333, 0.4778], ["N", 0.5, 0.3333, 0.4778], ["N", 0.6667, 0.6667, 0.4778], ["N", 0.8333, 1.0, 0.4778], ["N", 0.6667, 0.1667, 0.4778], ["N", 0.8333, 0.5, 0.4778], ["N", 0.0, 0.8333, 0.4778], ["N", 1.0, 0.3333, 0.4778], ["Ga", 0.1667, 0.6667, 0.4357], ["Ga", 0.3333, 1.0, 0.4357], ["Ga", 0.1667, 0.1667, 0.4357], ["Ga", 0.3333, 0.5, 0.4357], ["Ga", 0.5, 0.8333, 0.4357], ["Ga", 0.5, 0.3333, 0.4357], ["Ga", 0.6667, 0.6667, 0.4357], ["Ga", 0.8333, 1.0, 0.4357], ["Ga", 0.6667, 0.1667, 0.4357], ["Ga", 0.8333, 0.5, 0.4357], ["Ga", 0.0, 0.8333, 0.4357], ["Ga", 1.0, 0.3333, 0.4357], ["N", 0.0, 0.5, 0.422], ["N", 0.1667, 0.8333, 0.422], ["N", 0.0, 0.0, 0.422], ["N", 0.1667, 0.3333, 0.422], ["N", 0.3333, 0.6667, 0.422], ["N", 0.3333, 0.1667, 0.422], ["N", 0.5, 0.5, 0.422], ["N", 0.6667, 0.8333, 0.422], ["N", 0.5, 0.0, 0.422], ["N", 0.6667, 0.3333, 0.422], ["N", 0.8333, 0.6667, 0.422], ["N", 0.8333, 0.1667, 0.422], ["Ga", 0.0, 0.5, 0.3799], ["Ga", 0.1667, 0.8333, 0.3799], ["Ga", 0.0, 0.0, 0.3799], ["Ga", 0.1667, 0.3333, 0.3799], ["Ga", 0.3333, 0.6667, 0.3799], ["Ga", 0.3333, 0.1667, 0.3799], ["Ga", 0.5, 0.5, 0.3799], ["Ga", 0.6667, 0.8333, 0.3799], ["Ga", 0.5, 0.0, 0.3799], ["Ga", 0.6667, 0.3333, 0.3799], ["Ga", 0.8333, 0.6667, 0.3799], ["Ga", 0.8333, 0.1667, 0.3799], ["N", 0.1667, 0.6667, 0.3661], ["N", 0.3333, 1.0, 0.3661], ["N", 0.1667, 0.1667, 0.3661], ["N", 0.3333, 0.5, 0.3661], ["N", 0.5, 0.8333, 0.3661], ["N", 0.5, 0.3333, 0.3661], ["N", 0.6667, 0.6667, 0.3661], ["N", 0.8333, 1.0, 0.3661], ["N", 0.6667, 0.1667, 0.3661], ["N", 0.8333, 0.5, 0.3661], ["N", 0.0, 0.8333, 0.3661], ["N", 1.0, 0.3333, 0.3661], ["H", 0.3333, 1.0, 0.3442], ["H", 0.1667, 0.1667, 0.3442], ["H", 0.3333, 0.5, 0.3442], ["H", 0.5, 0.8333, 0.3442], ["H", 0.6667, 0.6667, 0.3442], ["H", 0.6667, 0.1667, 0.3442], ["H", 0.8333, 0.5, 0.3442], ["H", 0.0, 0.8333, 0.3442], ["H", 1.0, 0.3333, 0.3442], ["Ga", 0.0019, 0.4977, 0.9992], ["Ga", 0.1675, 0.8267, 0.0005], ["Ga", 0.0056, 0.9983, 0.9993], ["Ga", 0.1684, 0.3313, 0.9999], ["Ga", 0.3328, 0.663, 0.9993], ["Ga", 0.3361, 0.1675, 0.0003], ["Ga", 0.501, 0.4997, 0.001], ["Ga", 0.6694, 0.8319, 1.0], ["Ga", 0.5073, 0.0003, 0.999], ["Ga", 0.6685, 0.3328, 0.0009], ["Ga", 0.8303, 0.6638, 0.0005], ["Ga", 0.8397, 0.1664, 0.0018], ["N", 0.1678, 0.6617, 0.0144], ["N", 0.3371, 0.9981, 0.012], ["N", 0.1688, 0.1657, 0.014], ["N", 0.334, 0.4981, 0.0137], ["N", 0.5004, 0.8304, 0.013], ["N", 0.5017, 0.3338, 0.0146], ["N", 0.6664, 0.6658, 0.0144], ["N", 0.8377, 0.9971, 0.0139], ["N", 0.6714, 0.167, 0.0139], ["N", 0.8368, 0.5001, 0.0132], ["N", 0.0008, 0.8293, 0.0137], ["N", 0.0039, 0.334, 0.0141], ["Ga", 0.1668, 0.6656, 0.0558], ["Ga", 0.3341, 0.9998, 0.0551], ["Ga", 0.1667, 0.1667, 0.0557], ["Ga", 0.3332, 0.4998, 0.0556], ["Ga", 0.4997, 0.8326, 0.0553], ["Ga", 0.5, 0.3336, 0.0561], ["Ga", 0.6666, 0.6668, 0.0561], ["Ga", 0.8342, 0.9992, 0.0557], ["Ga", 0.6671, 0.1667, 0.0558], ["Ga", 0.8343, 0.5004, 0.0555], ["Ga", 0.9999, 0.833, 0.0556], ["Ga", 0.001, 0.3341, 0.0559], ["N", 0.0, 0.5, 0.0696], ["N", 0.1667, 0.8333, 0.0696], ["N", 0.0, 0.0, 0.0696], ["N", 0.1667, 0.3333, 0.0696], ["N", 0.3333, 0.6667, 0.0696], ["N", 0.3333, 0.1667, 0.0696], ["N", 0.5, 0.5, 0.0696], ["N", 0.6667, 0.8333, 0.0696], ["N", 0.5, 0.0, 0.0696], ["N", 0.6667, 0.3333, 0.0696], ["N", 0.8333, 0.6667, 0.0696], ["N", 0.8333, 0.1667, 0.0696], ["Ga", 0.0, 0.5, 0.1117], ["Ga", 0.1667, 0.8333, 0.1117], ["Ga", 0.0, 0.0, 0.1117], ["Ga", 0.1667, 0.3333, 0.1117], ["Ga", 0.3333, 0.6667, 0.1117], ["Ga", 0.3333, 0.1667, 0.1117], ["Ga", 0.5, 0.5, 0.1117], ["Ga", 0.6667, 0.8333, 0.1117], ["Ga", 0.5, 0.0, 0.1117], ["Ga", 0.6667, 0.3333, 0.1117], ["Ga", 0.8333, 0.6667, 0.1117], ["Ga", 0.8333, 0.1667, 0.1117], ["N", 0.1667, 0.6667, 0.1254], ["N", 0.3333, 1.0, 0.1254], ["N", 0.1667, 0.1667, 0.1254], ["N", 0.3333, 0.5, 0.1254], ["N", 0.5, 0.8333, 0.1254], ["N", 0.5, 0.3333, 0.1254], ["N", 0.6667, 0.6667, 0.1254], ["N", 0.8333, 1.0, 0.1254], ["N", 0.6667, 0.1667, 0.1254], ["N", 0.8333, 0.5, 0.1254], ["N", 0.0, 0.8333, 0.1254], ["N", 1.0, 0.3333, 0.1254], ["Ga", 0.1667, 0.6667, 0.1675], ["Ga", 0.3333, 1.0, 0.1675], ["Ga", 0.1667, 0.1667, 0.1675], ["Ga", 0.3333, 0.5, 0.1675], ["Ga", 0.5, 0.8333, 0.1675], ["Ga", 0.5, 0.3333, 0.1675], ["Ga", 0.6667, 0.6667, 0.1675], ["Ga", 0.8333, 1.0, 0.1675], ["Ga", 0.6667, 0.1667, 0.1675], ["Ga", 0.8333, 0.5, 0.1675], ["Ga", 0.0, 0.8333, 0.1675], ["Ga", 1.0, 0.3333, 0.1675], ["N", 0.0, 0.5, 0.1813], ["N", 0.1667, 0.8333, 0.1813], ["N", 0.0, 0.0, 0.1813], ["N", 0.1667, 0.3333, 0.1813], ["N", 0.3333, 0.6667, 0.1813], ["N", 0.3333, 0.1667, 0.1813], ["N", 0.5, 0.5, 0.1813], ["N", 0.6667, 0.8333, 0.1813], ["N", 0.5, 0.0, 0.1813], ["N", 0.6667, 0.3333, 0.1813], ["N", 0.8333, 0.6667, 0.1813], ["N", 0.8333, 0.1667, 0.1813], ["Ga", 0.0, 0.5, 0.2234], ["Ga", 0.1667, 0.8333, 0.2234], ["Ga", 0.0, 0.0, 0.2234], ["Ga", 0.1667, 0.3333, 0.2234], ["Ga", 0.3333, 0.6667, 0.2234], ["Ga", 0.3333, 0.1667, 0.2234], ["Ga", 0.5, 0.5, 0.2234], ["Ga", 0.6667, 0.8333, 0.2234], ["Ga", 0.5, 0.0, 0.2234], ["Ga", 0.6667, 0.3333, 0.2234], ["Ga", 0.8333, 0.6667, 0.2234], ["Ga", 0.8333, 0.1667, 0.2234], ["N", 0.1667, 0.6667, 0.2371], ["N", 0.3333, 1.0, 0.2371], ["N", 0.1667, 0.1667, 0.2371], ["N", 0.3333, 0.5, 0.2371], ["N", 0.5, 0.8333, 0.2371], ["N", 0.5, 0.3333, 0.2371], ["N", 0.6667, 0.6667, 0.2371], ["N", 0.8333, 1.0, 0.2371], ["N", 0.6667, 0.1667, 0.2371], ["N", 0.8333, 0.5, 0.2371], ["N", 0.0, 0.8333, 0.2371], ["N", 1.0, 0.3333, 0.2371], ["H", 0.3333, 1.0, 0.2591], ["H", 0.1667, 0.1667, 0.2591], ["H", 0.3333, 0.5, 0.2591], ["H", 0.5, 0.8333, 0.2591], ["H", 0.6667, 0.6667, 0.2591], ["H", 0.6667, 0.1667, 0.2591], ["H", 0.8333, 0.5, 0.2591], ["H", 0.0, 0.8333, 0.2591], ["H", 1.0, 0.3333, 0.2591], ["Ti", 0.833, 0.4908, 0.6649], ["O", 0.0699, 0.5956, 0.8059], ["O", 0.1036, 0.9549, 0.9061], ["O", 0.0089, 0.8226, 0.7411], ["Ti", 0.3288, 0.0212, 0.6625], ["O", 0.2671, 0.5946, 0.6956], ["O", 0.803, 0.3558, 0.6886], ["O", 0.8654, 0.157, 0.9624], ["O", 0.6491, 0.9174, 0.9077], ["O", 0.404, 0.6625, 0.8547], ["O", 0.4816, 0.6456, 0.9149], ["Sc", 0.1889, 0.6897, 0.6691], ["O", 0.3256, 0.9987, 0.8712], ["O", 0.1694, 0.3259, 0.9598], ["Ti", 0.5145, 0.3307, 0.9411], ["O", 0.6174, 0.3426, 0.7916], ["Sc", 0.0867, 0.0269, 0.7268], ["O", 0.2031, 0.3744, 0.6434], ["Ti", 0.413, 0.9125, 0.7861], ["O", 0.6507, 0.3383, 0.9622], ["O", 0.1551, 0.8391, 0.6431], ["O", 0.3762, 0.5776, 0.746], ["O", 0.7589, 0.7685, 0.8575], ["Sc", 0.8809, 0.6187, 0.7293], ["O", 0.3597, 0.3876, 0.6906], ["Ti", 0.6631, 0.6592, 0.9353], ["O", 0.2112, 0.4727, 0.8248], ["O", 0.3874, 0.7485, 0.8012], ["O", 0.017, 0.8133, 0.8608], ["O", 0.3502, 0.1938, 0.961], ["Ti", 0.9879, 0.663, 0.8332], ["O", 0.1222, 0.9769, 0.6868], ["Ti", 0.7426, 0.8141, 0.7579], ["O", 0.3626, 0.398, 0.7934], ["Ti", 0.7328, 0.3295, 0.8282], ["Ti", 0.4953, 0.0808, 0.8538], ["O", 0.0098, 0.4846, 0.9589], ["O", 0.3601, 0.8317, 0.7416], ["O", 0.5748, 0.2445, 0.7327], ["Ti", 0.6993, 0.0075, 0.9432], ["O", 0.8244, 0.6629, 0.6428], ["O", 0.5089, 0.5416, 0.6433], ["O", 0.3674, 0.3793, 0.8573], ["Ti", 0.9999, 0.29, 0.9335], ["O", 0.2299, 0.8704, 0.7856], ["O", 0.317, 0.6626, 0.643], ["Ti", 0.4629, 0.7753, 0.8889], ["O", 0.1658, 0.7147, 0.8533], ["O", 0.6186, 0.8459, 0.7386], ["O", 0.7907, 0.1206, 0.6425], ["Ti", 0.9966, 0.4733, 0.7731], ["O", 0.6085, 0.0353, 0.7033], ["Sc", 0.9953, 0.8101, 0.9394], ["O", 0.3058, 0.6359, 0.9597], ["O", 0.8099, 0.1841, 0.9119], ["Ti", 0.9112, 0.8853, 0.8804], ["O", 0.8853, 0.0323, 0.8714], ["Ti", 0.4495, 0.0366, 0.7226], ["Ti", 0.835, 0.9891, 0.6596], ["Ti", 0.4143, 0.704, 0.7207], ["O", 0.8293, 0.4424, 0.751], ["O", 0.8836, 0.9732, 0.7432], ["O", 0.6907, 0.5316, 0.6917], ["O", 0.4997, 0.2322, 0.9094], ["Ti", 0.1495, 0.6336, 0.9386], ["O", 0.8745, 0.0825, 0.6939], ["Ti", 0.1782, 0.8239, 0.7489], ["O", 0.4835, 0.0305, 0.6422], ["O", 0.5428, 0.054, 0.7622], ["O", 0.9973, 0.5293, 0.6442], ["O", 0.6305, 0.5087, 0.9139], ["Ti", 0.7463, 0.7335, 0.8199], ["O", 0.1777, 0.218, 0.743], ["Ti", 0.693, 0.2563, 0.7611], ["O", 0.0462, 0.1875, 0.9147], ["Ti", 0.325, 0.4904, 0.9337], ["O", 0.5322, 0.6774, 0.692], ["O", 0.8358, 0.3269, 0.7972], ["O", 0.9773, 0.9825, 0.641], ["O", 0.9799, 0.6715, 0.6882], ["O", 0.16, 0.4748, 0.9178], ["O", 0.5601, 0.0099, 0.9606], ["Sc", 0.5064, 0.3554, 0.7059], ["O", 0.3147, 0.8799, 0.69], ["Sc", 0.5089, 0.3688, 0.8819], ["O", 0.8077, 0.673, 0.9608], ["O", 0.8439, 0.4975, 0.8453], ["Sc", 0.6604, 0.1746, 0.6681], ["O", 0.5581, 0.2764, 0.8493], ["O", 0.5817, 0.568, 0.816], ["O", 0.0586, 0.6952, 0.9124], ["Ti", 0.5559, 0.4583, 0.7788], ["O", 0.3015, 0.1381, 0.6407], ["O", 0.3459, 0.3503, 0.9174], ["Ti", 0.2513, 0.648, 0.8275], ["O", 0.1432, 0.7786, 0.962], ["O", 0.8324, 0.8262, 0.6841], ["Sc", 0.1837, 0.1446, 0.9331], ["Ti", 0.9924, 0.8302, 0.6674], ["O", 0.0691, 0.6286, 0.7465], ["O", 0.7342, 0.8544, 0.7955], ["Ti", 0.6577, 0.6662, 0.6693], ["Ti", 0.7603, 0.0413, 0.725], ["O", 0.6811, 0.8302, 0.6433], ["O", 0.6902, 0.346, 0.6416], ["O", 0.7116, 0.6294, 0.7588], ["O", 0.3158, 0.7767, 0.9034], ["O", 0.6827, 0.842, 0.9599], ["Ti", 0.335, 0.4994, 0.6666], ["O", 0.8081, 0.1909, 0.7463], ["O", 0.8242, 0.7934, 0.9133], ["O", 0.4597, 0.3961, 0.7461], ["O", 0.4682, 0.0299, 0.8173], ["O", 0.7286, 0.1899, 0.8515], ["Ti", 0.174, 0.8392, 0.8845], ["Ti", 0.7488, 0.0732, 0.8801], ["O", 0.8973, 0.7204, 0.8091], ["O", 0.5031, 0.512, 0.9606], ["O", 0.047, 0.9928, 0.9609], ["O", 0.2763, 0.0161, 0.7349], ["Ti", 0.3861, 0.4934, 0.831], ["Ti", 0.2674, 0.3841, 0.7586], ["O", 0.4611, 0.1573, 0.6879], ["O", 0.1125, 0.4108, 0.7665], ["O", 0.5483, 0.9527, 0.8675]]}, "definitions": "The barrier for holes is the channel's valence edge less the insulator's, and that for electrons is the insulator's conduction edge less the channel's. By our own rule, the glass's valence edge passes over one filled level for every 20 anions, which in oxides usually puts it 0.2 to 0.7 eV under the highest, and with nitrogen can put it further. Its conduction edge passes over up to as many empty levels that are spread over fewer than ten atoms.", "run_times": ["r²SCAN and HSE06 on the channel's crystal (4 atoms): 11 s on 16 vCPUs (Intel Xeon).", "melt, quench and vibrations of the glass with PET-MAD, 6 runs (116 atoms): 2,890 to 3,212 s each on 4 vCPUs (AMD EPYC).", "r²SCAN relaxation of the glass in the DFT code, 6 runs (116 atoms): 188 to 432 s each on 16 vCPUs (AMD EPYC, Intel Xeon).", "levels of the glass in the DFT code, once with HSE06 and twice with dielectric-dependent PBE0, 6 runs (116 atoms): 326 to 582 s each on 16 vCPUs (AMD EPYC, Intel Xeon).", "melt and quench of the insulator on the channel with PET-MAD, 10 runs (293 atoms): 1,349 to 1,757 s each on 16 vCPUs (AMD EPYC, Intel Xeon).", "r²SCAN relaxation of the stack in the DFT code, 10 runs (383 atoms): 433 to 1,318 s each on 16 vCPUs (Intel Xeon)."]}